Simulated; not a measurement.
{"formula": "Tl2MnGeTe4", "space_group": "I-42m", "property": "phonon spectrum", "method": {"name": "harmonic phonons by finite displacements in r²SCAN+rVV10", "program": "The DFT code for the forces and phonopy 4.13 for the interpolation, with our own scripts for the force constants and sums", "known_error": "In our tests of r²SCAN on magnetic insulators, mostly with a U, the highest optical frequency at Γ, without any longitudinal shift, was typically 1% from the measured one and at worst 35% (17 crystals), and the entropy, which lacks the spins' part, up to 22% too low (4)."}, "notes": ["The force constants are from frozen waves at 6 distinct wavevectors, on a superlattice that is at least 13 Å across.", "Its magnetic state has less symmetry than its space group, as has any distortion that comes with it, which can split modes, and where it makes two kinds of one named point, the softer is listed.", "The sums over the modes are given whether or not the crystal survives to each temperature, and leave out anharmonicity, thermal expansion and the spins' part.", "An instability between the calculated wavevectors could be missed, as could a weak one to a uniform strain.", "The Debye temperature is that of a Debye spectrum with the same mean frequency, and can lie far from the usual one, which rests on the sound waves.", "The dispersion's lines are in the reciprocal axes of the conventional cell, and run from Γ up to the wave that doubles the primitive cell. A point with * is interpolated, which is least sure for the lowest branches, and can make a real mode imaginary. The moments make some equivalent directions unlike. Each line is only one of those, and its indices don't say which. Without the LO–TO splitting, its longitudinal modes may be too low at ζ = 0, and any interpolated point is less sure.", "Wavevectors q are in the reciprocal axes of the conventional cell. After ≡ comes the shortest equivalent one.", "The vibrations are calculated without spin–orbit coupling, which can shift them with such heavy atoms.", "The remaining notes are on the crystal's structure and ground state.", "Without a U, the gap in r²SCAN+rVV10 of a compound with moments on an open d shell can be several times too narrow.", "With spin–orbit coupling a gap in r²SCAN+rVV10 is usually too narrow, so it needn't be nearer the real one than the gap without.", "r²SCAN+rVV10 can choose the wrong magnetic order, or give one to a crystal that really has none."], "caution": "Some of these results are doubtful; see the notes after them.", "values": {"has_imaginary_modes": false, "highest_frequency_cm-1": 229, "optical_frequencies_at_gamma_cm-1": [25, 25, 27, 36, 41, 42, 53, 53, 79, 83, 85, 85, 95, 108, 135, 158, 158, 185, 213, 213, 227], "frequencies_at_zone_boundary_cm-1": {"q = (1/2, 1/2, 0)": [19, 22, 25, 30, 35, 39, 47, 50, 54, 58, 65, 67, 77, 85, 92, 94, 107, 134, 158, 161, 185, 213, 220, 229], "q = (0, 0, 1) ≡ (1, 0, 0)": [21, 24, 24, 34, 34, 48, 54, 54, 59, 59, 63, 65, 81, 81, 85, 95, 110, 135, 161, 161, 185, 218, 218, 229], "q = (1/2, 0, 1/2)": [24, 26, 29, 33, 43, 44, 47, 53, 53, 55, 64, 67, 70, 80, 85, 89, 119, 129, 159, 160, 199, 215, 217, 222]}, "dispersion_cm-1": {"(ζ, 0, 0)": {"ζ = 0": [0, 0, 0, 25, 25, 27, 36, 41, 42, 53, 53, 79, 83, 85, 85, 95, 108, 135, 158, 158, 185, 213, 213, 227], "ζ = 1/4*": [10, 12, 23, 26, 27, 31, 40, 41, 45, 53, 54, 77, 82, 84, 87, 95, 109, 135, 158, 159, 185, 214, 214, 228], "ζ = 1/2*": [17, 21, 27, 28, 39, 39, 44, 48, 51, 56, 57, 73, 81, 84, 87, 95, 109, 134, 159, 160, 185, 216, 217, 228], "ζ = 3/4*": [19, 25, 26, 31, 36, 47, 52, 53, 56, 58, 62, 67, 82, 82, 86, 95, 110, 135, 160, 161, 185, 218, 218, 229], "ζ = 1": [21, 24, 24, 34, 34, 48, 54, 54, 59, 59, 63, 65, 81, 81, 85, 95, 110, 135, 161, 161, 185, 218, 218, 229]}, "(ζ, ζ, 0)": {"ζ = 0": [0, 0, 0, 25, 25, 27, 36, 41, 42, 53, 53, 79, 83, 85, 85, 95, 108, 135, 158, 158, 185, 213, 213, 227], "ζ = 1/8*": [8, 9, 18, 25, 26, 29, 38, 41, 44, 53, 54, 78, 82, 85, 87, 95, 108, 135, 158, 158, 185, 213, 214, 228], "ζ = 1/4*": [15, 15, 26, 27, 30, 35, 38, 44, 49, 54, 56, 76, 80, 84, 89, 95, 108, 135, 158, 159, 185, 213, 217, 228], "ζ = 3/8*": [18, 20, 25, 29, 36, 37, 44, 49, 52, 56, 60, 72, 78, 84, 91, 94, 107, 134, 158, 160, 185, 213, 219, 228], "ζ = 1/2": [19, 22, 25, 30, 35, 39, 47, 50, 54, 58, 65, 67, 77, 85, 92, 94, 107, 134, 158, 161, 185, 213, 220, 229]}, "(0, 0, ζ)": {"ζ = 0": [0, 0, 0, 25, 25, 27, 36, 41, 42, 53, 53, 79, 83, 85, 85, 95, 108, 135, 158, 158, 185, 213, 213, 227], "ζ = 1/4*": [12, 14, 28, 29, 32, 40, 43, 43, 44, 53, 53, 76, 80, 82, 85, 85, 117, 131, 158, 158, 192, 214, 214, 225], "ζ = 1/2*": [16, 17, 32, 34, 43, 47, 48, 51, 55, 55, 59, 70, 72, 81, 84, 84, 118, 129, 160, 160, 200, 215, 215, 222], "ζ = 3/4*": [20, 21, 32, 33, 34, 49, 51, 51, 59, 59, 62, 65, 82, 82, 84, 88, 114, 133, 160, 161, 191, 217, 217, 227], "ζ = 1": [21, 24, 24, 34, 34, 48, 54, 54, 59, 59, 63, 65, 81, 81, 85, 95, 110, 135, 161, 161, 185, 218, 218, 229]}}, "density_of_states": {"bin_width_cm-1": 20, "percent_of_modes": [2, 19, 22, 11, 12, 4, 4, 5, 3, 4, 8, 4]}, "mean_frequency_cm-1": 94, "mean_frequency_by_element_cm-1": {"Tl": 38, "Mn": 144, "Ge": 174, "Te": 90}, "debye_temperature_of_the_mean_frequency_K": 181, "widest_gap_cm-1": 24, "branch_groups": [{"branches": 16, "range_cm-1": [0, 95], "kinetic_energy_percent": {"Te": 53, "Tl": 37}}, {"branches": 1, "range_cm-1": [107, 119], "kinetic_energy_percent": {"Te": 97}}, {"branches": 1, "range_cm-1": [129, 135], "kinetic_energy_percent": {"Te": 98}}, {"branches": 2, "range_cm-1": [158, 161], "kinetic_energy_percent": {"Mn": 65, "Te": 29}}, {"branches": 1, "range_cm-1": [185, 200], "kinetic_energy_percent": {"Mn": 68, "Te": 20, "Ge": 11}}, {"branches": 3, "range_cm-1": [213, 229], "kinetic_energy_percent": {"Ge": 66, "Te": 26}}], "zero_point_energy_meV_per_atom": 17.6, "vibrational_free_energy_meV_per_atom": {"50 K": 15, "100 K": 4, "200 K": -31, "298 K": -79, "600 K": -269, "1000 K": -580}, "vibrational_entropy_J_per_K_mol_atoms": {"50 K": 13.4, "100 K": 26.0, "200 K": 41.5, "298 K": 51.1, "600 K": 68.3, "1000 K": 81.0}, "isochoric_heat_capacity_J_per_K_mol_atoms": {"50 K": 15.1, "100 K": 20.7, "200 K": 23.6, "298 K": 24.3, "600 K": 24.8, "1000 K": 24.9}, "isochoric_specific_heat_at_298_K_J_per_g_K": 0.186, "mean_on_site_force_constant_N_per_m": {"Tl": 21, "Mn": 78, "Ge": 151, "Te": 80}, "rms_displacement_along_one_axis_at_298_K_Å": {"Tl": 0.201, "Mn": 0.157, "Ge": 0.126, "Te": 0.135}, "rms_displacement_along_one_axis_at_0_K_Å": {"Tl": 0.051, "Mn": 0.056, "Ge": 0.045, "Te": 0.044}, "rms_displacement_by_axis_at_298_K_Å": {"Tl": {"c": 0.174, "perpendicular to c": 0.214}, "Mn": {"c": 0.116, "perpendicular to c": 0.174}, "Ge": {"c": 0.11, "perpendicular to c": 0.133}, "Te": {"c": 0.135, "perpendicular to c": 0.135}}}, "structure": {"cell": {"a": 8.46, "c": 6.931}, "sites": [["Tl", "4c", 0, 0.5, 0], ["Mn", "2a", 0, 0, 0], ["Ge", "2b", 0, 0, 0.5], ["Te", "8i", 0.1711, 0.1711, 0.265]], "relaxed_in": "r²SCAN+rVV10", "starting_structure": "a measured one from the Crystallography Open Database"}, "ground_state": {"method": "r²SCAN+rVV10", "program": "dft", "energy_above_hull_meV_per_atom": 0, "magnetic_order": "antiferromagnetic"}, "notes_on_the_results": {"notes": ["No Born charges could be had, so the LO–TO splitting is left out near Γ, and the top of each band of modes may be too low. So may the highest frequency, and any gap between the bands may be too wide or not be real.", "The zone's boundary is listed only where a wave doubles the cell. The softest mode there has 97% of its kinetic energy on Tl, and moves the atoms mostly along c. Tl moves furthest.", "The forces are those of its calculated antiferromagnetic order at 0 K.", "The remaining notes are on the crystal's structure and ground state.", "A non-collinear magnetic order, of which none was calculated, is likely to be lower.", "In its magnetic order, a distortion shifts atoms by up to 0.02 Å, which is averaged out in the structure that is given."]}, "run_times": {"this_property": ["r²SCAN+rVV10 single point, 118 runs (spin-polarised): from 27 s (16 atoms, 108 k-points) to 1.8 min (32 atoms, 54 k-points) on 16 vCPUs (AMD EPYC), summing to 2.3 h.", "PBEsol+U single point, 4 runs (16 atoms, spin-polarised): from 11 s (16 k-points, light settings) to 24 s (24 k-points) on 4 vCPUs (AMD EPYC), summing to 68 s.", "PBEsol+U single point (16 atoms, 128 k-points, spin-polarised): 24 s on 16 vCPUs (AMD EPYC).", "PBEsol+U search for the lowest filling of the orbitals, 2 runs (16 atoms, 9 k-points, spin-polarised, light settings): 22 s each on 4 vCPUs (AMD EPYC).", "PBEsol+U relaxation, 3 runs (16 atoms, spin-polarised): from 21 s (96 k-points, 2 steps) to 36 s (48 k-points, 7 steps) on 16 vCPUs (AMD EPYC), summing to 86 s.", "PBEsol+U single point with band energies, 3 runs (16 atoms, 96 k-points, spin-polarised): from 26 s (bands at 20 k-points) to 48 s (bands at 79 k-points) on 16 vCPUs (AMD EPYC), summing to 1.7 min.", "phonopy, phonon spectrum and thermal properties from given force constants (8 atoms): 2 s on 4 vCPUs (AMD EPYC).", "phonopy, phonon density of states from given force constants (8 atoms): 1 s on 4 vCPUs (AMD EPYC).", "phonopy, phonon dispersion from given force constants (8 atoms): 2 s on 4 vCPUs (AMD EPYC).", "Together these used 38 vCPU-hours."]}}